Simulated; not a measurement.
{"formula": "AgCu2AsS4", "space_group": "I-42m", "property": "surface energy and band edges", "of": {"face": "(1 0 2)", "termination": "S, with AgCu2AsS2 at 0.16 Å beneath it as cut"}, "method": {"name": "r²SCAN on a slab, with HSE06 for the band edges that are marked so", "program": "dft", "known_error": "In our tests on ten faces, ionisation energies were on average 0.4 eV off in HSE06 and 0.8 in r²SCAN, and up to 1.1 and 1.7 too low (MgO), and seven faces' affinities 0.3 and 0.4 eV off on average, and up to 0.9 and 1.2; the surface energy is untested."}, "notes": ["The band edges given are the crystal's own.", "Broken As–S bonds may be left dangling, and a face that rebonds can have a far lower energy and other band edges.", "The surface stress is rough: in our test on one face of a metal, it went from 0.8 to 1.9 N/m with the mesh and the thickness.", "The cut breaks 4.8 Cu–S (2.29 Å), 2.4 Ag–S (2.54 Å) and 2.4 As–S (2.23 Å) bonds per nm², for the two new faces together.", "The slab is bare and stoichiometric. A learned potential (PET-OMat) chose its cut and starting positions, from which r²SCAN relaxed it, with its middle held. A reconstruction may have been missed.", "The remaining notes are on the crystal's structure and ground state.", "r²SCAN puts Cu's and Ag's filled d levels too high, so such a compound's gap is typically 0.6 to 1.1 eV too narrow, and can close."], "caution": "Some of these results are doubtful; see the notes after them.", "structure": {"cell": {"a": 5.53, "c": 10.172}, "sites": [["Ag", "2a", 0, 0, 0], ["Cu", "4d", 0, 0.5, 0.25], ["As", "2b", 0, 0, 0.5], ["S", "8i", 0.2265, 0.2265, 0.3661]], "relaxed_in": "r²SCAN", "starting_structure": "a calculated one from the Alexandria database", "slab": {"atoms": 72, "thickness_A": 16.8, "surface_cell": {"a": 5.53, "b": 15.03, "gamma": 90.0}}}, "values": {"surface_energy_J_per_m2": 0.38, "ionisation_energy_eV": 5.69, "electron_affinity_eV": 5.29, "ionisation_energy_hse06_eV": 6.16, "electron_affinity_hse06_eV": 4.95, "work_function_eV": 5.75, "gap_at_face_eV": 0.0, "tensile_surface_stress_averaged_over_directions_N_per_m": 0.8, "outer_atoms_move_out_from_slab_middle_A": {"S": 0.17}}, "ground_state": {"method": "r²SCAN", "program": "dft", "energy_above_hull_meV_per_atom": 21, "magnetic_order": "none"}, "notes_on_the_results": {"notes": ["The face has states of its own at the Fermi level. Moments or a larger reconstruction could open a gap and lower the energy.", "HSE06 was run on a mesh that is coarse for a slab with no gap, so its band edges are less sure."]}, "run_times": {"this_property": ["The learned potential PET-OMat, first guess at the structure, which DFT may not use (8 atoms): 8 s on 4 vCPUs (Intel Xeon).", "The learned potential PET-OMat, screening and relaxations of candidate slabs, 3 runs (at most 128 atoms): from 70 s (1 face) to 7.6 min (13 faces) on 16 vCPUs (AMD EPYC), summing to 10 min.", "r²SCAN relaxation in a fixed cell, 8 runs (cell with vacuum): from 20 s (32 atoms, 16 k-points, 2 steps) to 2.9 min (72 atoms, 21 k-points, 7 steps) on 16 vCPUs (AMD EPYC), summing to 8.3 min.", "r²SCAN single point, 8 runs (cell with vacuum): from 25 s (32 atoms, 36 k-points) to 2.3 min (72 atoms, 40 k-points) on 16 vCPUs (AMD EPYC), summing to 8.4 min.", "r²SCAN single point, 7 runs: from 18 s (8 atoms, 225 k-points) to 2.9 min (8 atoms, 1,400 k-points) on 4 vCPUs (AMD EPYC), summing to 6.7 min.", "HSE06 single point with band energies (8 atoms, 5×5×5 k-mesh, bands at 1 k-point): 26 s on 16 vCPUs (AMD EPYC).", "r²SCAN single point with band energies, 2 runs (8 atoms, bands at 1 k-point): 8 s (5×5×5 k-mesh) and 9 s (147 k-points) on 4 vCPUs (AMD EPYC).", "r²SCAN single point with band energies (32 atoms, 36 k-points, bands at 28 k-points, cell with vacuum): 49 s on 16 vCPUs (AMD EPYC).", "HSE06 single point, 3 runs (cell with vacuum): from 43 s (24 atoms, 9 k-points) to 5.9 min (48 atoms, 8 k-points) on 16 vCPUs (AMD EPYC), summing to 8.2 min.", "Together these used 10 vCPU-hours.", "These runs were for 3 cuts of its faces together."]}}